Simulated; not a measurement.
{"formula": "TaNb14Ge", "space_group": "P4/mmm", "property": "relaxed structure and formation energy", "method": {"name": "r²SCAN", "program": "dft", "known_error": "On alloys and other crystals with few anions or none in our tests, it missed measured formation enthalpies by 0.05 eV per atom and volumes by 1.5% on average. Its competing phases and elements may have used any of our builds. Put on one zero, their energies agreed within 0.13 meV per atom in nine of ten, but about one magnetic run in fifty ended in another state."}, "notes": ["A learned potential took the relaxation's first steps, and DFT finished it. No distortion of lower symmetry was looked for, except any that an order of spins or orbitals brings, so the crystal may be unstable against one.", "The values with spin–orbit coupling rest on a further run, with no atom moved. All the others leave it out.", "The hull is built from a list of measured and predicted phases of these elements, in the same method. Most of those were relaxed by a learned potential and then loosely by DFT, which in a few left the potential's cell as it was.", "In our tests the cohesive energies of 22 transition metals missed by 0.4 eV per atom on average, and a compound carries its elements' errors in proportion.", "The states at the Fermi level are averaged over about 0.1 eV.", "A label such as Nb1 counts that element's sites, in the structure's order.", "The formation energy is relative to bcc Ta, bcc Nb and diamond Ge.", "Our list of phases has no other structure of this formula, so none was compared."], "structure": {"cell": {"a": 6.586, "c": 6.594}, "sites": [["Ta", "1a", 0, 0, 0], ["Nb", "1b", 0, 0, 0.5], ["Nb", "1d", 0.5, 0.5, 0.5], ["Nb", "2e", 0, 0.5, 0.5], ["Nb", "2f", 0, 0.5, 0], ["Nb", "8r", 0.2492, 0.2492, 0.2516], ["Ge", "1c", 0.5, 0.5, 0]], "relaxed_in": "r²SCAN", "before_relaxation": {"source": "a calculated one from the Alexandria database", "space_group": "P4/mmm", "cell": {"a": 6.622, "c": 6.626}, "sites": [["Ta", "1a", 0, 0, 0], ["Nb", "1b", 0, 0, 0.5], ["Nb", "1d", 0.5, 0.5, 0.5], ["Nb", "2e", 0, 0.5, 0.5], ["Nb", "2f", 0, 0.5, 0], ["Nb", "8r", 0.2494, 0.2494, 0.251], ["Ge", "1c", 0.5, 0.5, 0]]}}, "values": {"formation_energy_eV_per_atom": -0.05, "energy_above_hull_meV_per_atom": 47, "cohesive_energy_eV_per_atom": 6.42, "band_gap_eV": 0.0, "states_at_fermi_level_per_eV_per_atom": 1.2, "unenhanced_sommerfeld_coefficient_mJ_per_K2_per_mol_of_atoms": 2.83, "density_g_per_cm3": 9.02, "volume_Å3_per_atom": 17.88, "magnetic_order": "none", "formation_energy_with_spin_orbit_eV_per_atom": -0.051, "band_gap_with_spin_orbit_eV": 0.0, "states_at_fermi_level_with_spin_orbit_per_eV_per_atom": 1.2, "dimensions_of_bonding": 3, "is_polar": false, "nearest_neighbours_Å": {"Nb–Nb": 2.84, "Ta–Nb": 2.85, "Nb–Ge": 2.87}, "neighbours": {"Ta": "14 Nb (8 at 2.85, 4 at 3.29 and 2 at 3.30 Å)", "Nb1": "12 Nb (8 at 2.84 and 4 at 3.29 Å) and 2 Ta at 3.30 Å", "Nb2": "12 Nb (8 at 2.85 and 4 at 3.29 Å) and 2 Ge at 3.30 Å", "Nb3": "14 Nb (8 at 2.85, 4 at 3.29 and 2 at 3.30 Å)", "Nb4": "10 Nb (8 at 2.86 and 2 at 3.30 Å), 2 Ta at 3.29 Å and 2 Ge at 3.29 Å", "Nb5": "12 Nb (6 at 2.84 to 2.86 and 6 at 3.28 to 3.32 Å), 1 Ta at 2.85 Å and 1 Ge at 2.87 Å", "Ge": "14 Nb (8 at 2.87, 4 at 3.29 and 2 at 3.30 Å)"}, "lowest_mixture_of_other_formulas": [{"formula": "TaNb15", "space_group": "Cmmm", "share_of_atoms": 0.719, "formation_energy_eV_per_atom": -0.001, "structure_is_by_analogy": true}, {"formula": "Nb2Ge", "space_group": "Pnma", "share_of_atoms": 0.188, "formation_energy_eV_per_atom": -0.511, "structure_is_from": "Alexandria"}, {"formula": "Ta3Nb13", "space_group": "Amm2", "share_of_atoms": 0.094, "formation_energy_eV_per_atom": -0.003, "structure_is_from": "Alexandria"}], "energy_above_that_mixture_meV_per_atom": 47}, "notes_on_the_results": {"notes": ["No lower state came from starting with parallel or opposed spins."]}, "run_times": {"relaxation_and_ground_state": ["The learned potential PET-MAD, first guess at the structure, which DFT may not use (16 atoms): 17 s on 4 vCPUs (AMD EPYC).", "r²SCAN single point, 13 runs (16 atoms): from 12 s (108 k-points, light settings) to 64 s (108 k-points, spin-polarised, light settings) on 4 vCPUs, summing to 8.4 min.", "r²SCAN single point (16 atoms, 686 k-points): 12 s on 16 vCPUs (AMD EPYC).", "r²SCAN relaxation (16 atoms, 128 k-points, 5 steps): 13 s on 16 vCPUs (AMD EPYC).", "r²SCAN single point with band energies (16 atoms, 150 k-points, bands at 98 k-points): 15 s on 16 vCPUs (AMD EPYC).", "r²SCAN single point with density of states (16 atoms, 5×5×5 k-mesh, 10×10×10 k-mesh for the density of states): 16 s on 16 vCPUs (AMD EPYC).", "r²SCAN+SOC single point with density of states (16 atoms, 5×5×5 k-mesh, 10×10×10 k-mesh for the density of states): 42 s on 16 vCPUs (AMD EPYC).", "Together these used 61 vCPU-minutes."]}}